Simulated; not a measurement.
{"formula": "Ba2RuO4", "space_group": "I4/mmm", "property": "magnetocrystalline anisotropy and orbital moments", "method": {"name": "r²SCAN with spin–orbit coupling, by second variation with a local stand-in for r²SCAN's exchange–correlation kernel in the spins' response", "program": "dft", "known_error": "On 20 ferromagnetic metals in our tests, given their measured structures and orders, it had the measured easy direction for 15 and the anisotropy constant within a factor of two for 10, but another order can reverse its sign."}, "notes": ["These values belong to the calculated collinear order, which may well not be the real one, and another order would have others.", "The finest k-mesh has 3,888 points, with 70 empty bands and a smearing of 0.1 eV.", "An element's sites are numbered as they come in the structure.", "The remaining notes are on the crystal's structure and ground state.", "Without a U, r²SCAN can turn an insulating oxide or halide with moments into a metal.", "r²SCAN can give a metal moments that are too large, or that the real one lacks, and can choose the wrong order."], "caution": "The crystal's structure or ground state is in some doubt; see the notes after the results.", "structure": {"cell": {"a": 4.002, "c": 13.385}, "sites": [["Ba", "4e", 0, 0, 0.3549], ["Ru", "2a", 0, 0, 0], ["O", "4c", 0, 0.5, 0], ["O", "4e", 0, 0, 0.1531]], "relaxed_in": "r²SCAN", "starting_structure": "a calculated one from the Materials Project"}, "values": {"anisotropy_constant_MJ_per_m3": null}, "ground_state": {"method": "r²SCAN", "program": "dft", "energy_above_hull_meV_per_atom": 0, "magnetic_order": "ferromagnetic", "kind_of_order_is_decided_in_this_method": false}, "notes_on_the_results": {"notes": ["None of the figures below is given as a value, since it is an oxide or a halide that comes out as a metal, which is often false and then spoils the anisotropy.", "Spin–orbit coupling is added to the collinear state by second variation. In r²SCAN the spin moments within atomic spheres are Ru 1.12, O1 0.20, O2 0.06 μB. The net spin moment gives μ₀M = 0.22 T.", "The easy axis comes out as c. Spins at right angles to it, along a, cost 1.98 meV per magnetic atom more, so K = 2.96 MJ/m³, to within about 0.14 from the k-points and their smearing.", "Orbital moments within atomic spheres, in second variation, with the spins along c and then along a, and positive where parallel to the atom's spin: Ru 0.056 and 0.035; O1 0.007 and 0.004; O2 0.006 and 0.003 μB.", "The remaining notes are on the crystal's structure and ground state.", "The magnetic order is undecided, since the lowest states are too close to rank with confidence.", "The ground state leaves out spin–orbit coupling, which is strong on Ru, and can change or remove the moments, and with them the order and any gap."]}, "run_times": {"this_property": ["r²SCAN single point with force-theorem magnetic anisotropy (7 atoms, 486 k-points, spin-polarised): 49 s on 4 vCPUs (AMD EPYC).", "r²SCAN single point with force-theorem magnetic anisotropy (7 atoms, 486 k-points, 3,888-point k-mesh for the non-self-consistent bands, spin-polarised): 41 s on 16 vCPUs (AMD EPYC).", "pymatgen, Ewald sums of magnetic dipoles: 1 s on 4 vCPUs (AMD EPYC).", "Together these used 14 vCPU-minutes."]}}